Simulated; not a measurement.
{"property": "how strain changes a hop's barrier", "host": "3C-SiC", "formula": "SiC", "defect": "N on a site of C paired with a vacancy of C", "symbol": "N_C–v_C", "method": "Plane-wave PAW DFT, in a supercell of 256 sites with one k-point away from Γ, Gaussian smearing of 0.01 eV and no symmetry, at 0 K and without vibrations, dispersion or spin–orbit coupling. The starts are the lowest form and the highest saddle of the lowest path for long-range travel that a search with elastic bands had found in r²SCAN, without strain and with an older build. That path keeps the vacancy within 4.4 Å of the guest. r²SCAN relaxed the atoms to 0.005 eV/Å without strain, and to 0.01 at each strain of the series. The saddle, to twice those forces, came from a minimum-mode search that tested its curvature and order once but not its ends, and was mostly followed by relaxations across that mode and our own Newton steps along it. HSE06 and PBEsol each moved the atoms again, without strain. Each method has its own lattice and elastic constants, and its cutoff's middle is 570 eV in r²SCAN, 510 eV in HSE06 and 510 eV in PBEsol. Each relaxed cell was searched for lower electronic states. A strained one starts from the unstrained structure and magnetic order, so another form may come lower under strain. Dipoles come from the stress less the perfect supercell's, averaged over the defect's own symmetry. Charged formation energies have Kumagai and Oba's correction, with r²SCAN's static permittivity and its slope in the strain. Their dipoles take the band edge's own slope, in place of the program's estimated offset. A barrier is a plain difference of energies.", "known_error": "This kind missed its check against measurements. The main methods missed five measured migration volumes, all small, by 93% of their mean size on average. Only one was in a host with a gap, germanium, where r²SCAN has the right sign but over twice the size. No saddle's anisotropy was checked. A migration volume can depend on the supercell's size, mostly in oxides and Ge. In r²SCAN a larger supercell changed 13 of 77 migration volumes by over 10% and 0.5 Å³, with a median of 19% among those. Ten of them were among the 32 in oxides, and two among the five in Ge.", "definitions": "Strain and stress are positive in tension. The conventional cell's a lies along x and its b in the plane of x and y, and tensors are listed as xx, yy, zz, yz, xz and xy. The elastic dipole is minus the formation energy's slope in the strain, with the atoms' chemical potentials fixed. The relaxation volume is that energy's slope in the pressure, where 1 Å³ is 6.24 meV/GPa. It's the crystal's change of volume at a fixed number of sites. An atom's listed neighbours are only its nearest, and may leave out bonds that are over about a tenth longer. So these volumes and the series leave out the new site that a vacancy's atom may take elsewhere, which its formation volume and enthalpy would include. A charged defect's values depend on where its electrons go, and have the Fermi level tied to the valence band's top unless they name the conduction band. Where a strain splits either edge, dipoles and slopes take its mean. The barrier is the saddle's energy over the lowest form's, which needn't lie beside it, and leaves out the defect's formation. The migration dipole is the saddle's less the mean over the lowest form's orientations, and a positive migration volume means that pressure raises the barrier. Under biaxial strain the crystal is a film on the named plane with a free face, and under uniaxial stress a bar along the named direction with free sides, both by linear elasticity. Slopes are for the printed orientation under each equivalent plane or direction. The series takes at each sign the one that lowers the energy most, as if the defect could turn, and does so for the form and the saddle separately, so it gives the easiest copy of this hop, which needn't be enough for long-range travel. The barrier's slopes hold only while a strain splits the lowest form's orientations by less than kT.", "notes": ["Another form lay within 0.15 eV of the lowest, and could fall below it under strain.", "This charge needn't be the stable one at a given Fermi level."], "host_crystal": {"space_group": "F-43m", "a_b_c_Å": {"r²SCAN": [4.357, 4.357, 4.357], "HSE06": [4.349, 4.349, 4.349], "PBEsol": [4.356, 4.356, 4.356]}, "volume_per_atom_Å3": {"r²SCAN": 10.34, "HSE06": 10.28, "PBEsol": 10.34}, "bulk_modulus_GPa": {"r²SCAN": 226, "HSE06": 232, "PBEsol": 221}, "elastic_constants_in_r²SCAN_GPa": {"C11": 413, "C12": 133, "C44": 260}, "band_gap_eV": {"r²SCAN": 1.72, "HSE06": 2.22, "PBEsol": 1.24}, "gap_under_pressure_meV_per_GPa": {"r²SCAN": -2.8, "HSE06": -2.6, "PBEsol": -4.0}}, "lowest_form": {"charge": 1, "net_spin_μB": 0, "structure_in_r²SCAN": {"point_group_within_0.04_Å": "1", "in_words": "One N has 4 Si at 1.87 to 1.90 Å, and lies on a site of C, which in the perfect crystal has 4 neighbours at a mean 1.89 Å. A site of C, which in the perfect crystal has 4 neighbours at a mean 1.89 Å, is empty, with 4 Si at 1.82 to 1.88 Å from its middle.", "nearest_atoms_Å": ["N -1.13 -1.10 0.01", "Si -0.10 0.16 -0.96", "Si -0.10 2.06 0.96", "Si 2.36 0.13 0.97", "Si -2.18 -2.18 -1.11", "Si 2.37 2.11 -1.00", "Si -2.20 0.01 1.10", "Si 0.04 -2.15 1.07"]}, "Bader_charges_and_volumes_in_r²SCAN": "N -2.40 e and 14.3 Å³; the perfect host's C -2.89 e and 16.5 Å³; the perfect host's Si +2.89 e and 4.2 Å³", "elastic_dipole_eV": {"r²SCAN": [8.0, -13.8, -13.9, -1.1, 0.0, 2.1], "HSE06": [7.5, -15.1, -15.2, -0.9, 0.0, 2.0], "PBEsol": [6.2, -13.5, -13.6, -1.1, 0.0, 2.2]}, "relaxation_volume_Å3": {"r²SCAN": -4.7, "HSE06": -5.2, "PBEsol": -5.1}, "relaxation_volume_with_the_Fermi_level_at_the_conduction_band_Å3": {"r²SCAN": -5.1, "HSE06": -5.6, "PBEsol": -5.7}}, "saddle": {"charge": 1, "net_spin_μB": 0, "structure_in_r²SCAN": {"point_group_within_0.04_Å": "1", "in_words": "One N has 4 Si at 1.88 to 1.90 Å, and lies on a site of C, which in the perfect crystal has 4 neighbours at a mean 1.89 Å. One C lies between the sites, with 1 Si at 1.79 Å and 2 Si at 2.07 to 2.14 Å. One Si has 2 C at 1.79 to 1.85 Å and 1 N at 1.88 Å, and lies 0.52 Å from a site of Si, which in the perfect crystal has 4 neighbours at a mean 1.89 Å. A site of C, which in the perfect crystal has 4 neighbours at a mean 1.89 Å, is empty, with 1 Si at 1.72 Å and 3 Si at 1.91 to 1.94 Å from its middle. A site of C, which in the perfect crystal has 4 neighbours at a mean 1.89 Å, is empty, with 3 Si at 1.83 to 1.84 Å and 1 Si at 2.40 Å from its middle.", "nearest_atoms_Å": ["N -1.64 -0.90 0.85", "C 1.03 0.09 -0.30", "Si -0.69 0.49 0.03", "Si 1.75 0.19 -2.31", "Si 1.77 -1.85 -0.24", "Si -0.41 -1.98 -2.46", "C -1.63 1.27 -1.35", "Si -2.72 0.17 1.95", "Si -2.66 -2.02 -0.30", "Si -0.46 -1.99 1.88", "Si -0.62 2.26 1.81", "Si 1.85 0.08 1.74", "Si 1.85 2.21 -0.37"]}, "Bader_charges_and_volumes_in_r²SCAN": "N -2.41 e and 14.5 Å³; C -2.46 e and 15.5 Å³; Si +2.21 e and 7.1 Å³", "elastic_dipole_eV": {"r²SCAN": [16.8, -15.7, -14.0, -1.5, -4.7, -5.5], "HSE06": [15.6, -16.8, -15.3, -1.5, -4.4, -5.2], "PBEsol": [14.3, -15.7, -14.3, -1.2, -4.1, -4.8]}, "relaxation_volume_Å3": {"r²SCAN": -3.0, "HSE06": -3.8, "PBEsol": -3.8}, "relaxation_volume_with_the_Fermi_level_at_the_conduction_band_Å3": {"r²SCAN": -3.5, "HSE06": -4.2, "PBEsol": -4.4}}, "hop": {"largest_moves_between_its_ends": "C by (0.0, 2.0, 2.0) Å", "barrier_eV": {"r²SCAN": 4.04, "HSE06": 4.06, "PBEsol": 3.6}, "migration_dipole_eV": {"r²SCAN": [23.4, -9.1, -7.5, -1.5, -4.7, -5.5], "HSE06": [23.2, -9.2, -7.7, -1.5, -4.4, -5.2], "PBEsol": [21.3, -8.7, -7.3, -1.2, -4.1, -4.8]}, "migration_volume_Å3": {"r²SCAN": 1.6, "HSE06": 1.4, "PBEsol": 1.3}, "slopes_of_the_barrier": {"meV_per_%_of_biaxial_strain": {"(0 0 1)": {"r²SCAN": -191, "HSE06": -192, "PBEsol": -177}, "(0 1 0)": {"r²SCAN": -218, "HSE06": -217, "PBEsol": -201}, "(1 0 0)": {"r²SCAN": 317, "HSE06": 326, "PBEsol": 310}}, "meV_per_%_of_strain_under_uniaxial_stress": {"[1 1 0]": {"r²SCAN": -50, "HSE06": -53, "PBEsol": -49}, "[1 -1 0]": {"r²SCAN": -153, "HSE06": -150, "PBEsol": -139}, "[1 0 -1]": {"r²SCAN": -160, "HSE06": -156, "PBEsol": -145}, "[0 1 1]": {"r²SCAN": 182, "HSE06": 187, "PBEsol": 175}, "[0 1 -1]": {"r²SCAN": 154, "HSE06": 158, "PBEsol": 153}, "[1 0 1]": {"r²SCAN": -71, "HSE06": -73, "PBEsol": -68}}}, "classical_rates_with_an_assumed_prefactor_of_1e13_per_s": {"at_400_°C": {"log10_of_hops_per_s": {"r²SCAN": -17.3, "HSE06": -17.4, "PBEsol": -13.9}, "factor_at_1_GPa_of_pressure": {"r²SCAN": 0.84, "HSE06": 0.86, "PBEsol": 0.87}, "range_of_the_methods_in_decades": 3.4}, "at_1000_°C": {"log10_of_hops_per_s": {"r²SCAN": -3.0, "HSE06": -3.1, "PBEsol": -1.2}, "factor_at_1_GPa_of_pressure": {"r²SCAN": 0.91, "HSE06": 0.92, "PBEsol": 0.93}, "range_of_the_methods_in_decades": 1.8}}}, "agreement_of_the_methods": "Each of the defect's volumes and slopes has 3 methods. Of the 14 that aren't close to zero, they agree on every sign, and their range is a median 8% of the largest size.", "series_in_r²SCAN": {"hydrostatic_pressure": {"volume_change_%": [-1.5, 0.0, 1.5], "pressure_GPa": [3.51, 0.0, -3.29], "lowest_form": {"mean_distance_from_N_to_its_4_nearest_Si_Å": [1.881, 1.891, 1.901], "mean_distance_from_an_empty_site_of_C_to_its_neighbours_Å": [1.827, 1.844, 1.862]}, "saddle": {"mean_distance_from_N_to_its_4_nearest_Si_Å": [1.881, 1.892, 1.902], "mean_distance_from_an_empty_site_of_C_to_its_neighbours_less_any_that_has_left_its_site_Å": [1.91, 1.925, 1.94]}, "barrier_eV": [4.076, 4.042, 4.007]}, "biaxial_strain_on_(0 0 1)_unless_another_is_named": {"strain_%": [-2.0, -1.0, 0.0, 1.0, 2.0], "stress_GPa": [-9.86, -4.76, 0.0, 4.44, 8.6], "volume_change_per_unit_strain": 1.35, "lowest_form": {"plane": ["(1 0 0)", "(1 0 0)", null, "(0 0 1)", "(0 0 1)"], "mean_distance_from_N_to_its_4_nearest_Si_Å": [1.874, 1.883, 1.891, 1.9, 1.91], "mean_distance_from_an_empty_site_of_C_to_its_neighbours_Å": [1.813, 1.828, 1.844, 1.859, 1.874]}, "saddle": {"plane": ["(1 0 0)", "(1 0 0)", null, "(0 1 0)", "(0 1 0)"], "mean_distance_from_N_to_its_4_nearest_Si_Å": [1.872, 1.882, 1.892, 1.898, 1.906], "mean_distance_from_an_empty_site_of_C_to_its_neighbours_less_any_that_has_left_its_site_Å": [1.899, 1.912, 1.925, 1.939, 1.953]}, "barrier_eV": [3.895, 3.967, 4.042, 3.92, 3.76]}, "uniaxial_stress_along_[1 1 0]_unless_another_is_named": {"strain_%": [-1.0, 0.0, 1.0], "stress_GPa": [-5.02, 0.0, 4.75], "volume_change_per_unit_strain": 0.72, "lowest_form": {"direction": ["[0 1 1]", null, "[1 1 0]"], "mean_distance_from_N_to_its_4_nearest_Si_Å": [1.887, 1.891, 1.894], "mean_distance_from_an_empty_site_of_C_to_its_neighbours_Å": [1.836, 1.844, 1.851]}, "saddle": {"direction": ["[0 1 1]", null, "[1 0 -1]"], "mean_distance_from_N_to_its_4_nearest_Si_Å": [1.886, 1.892, 1.895], "mean_distance_from_an_empty_site_of_C_to_its_neighbours_less_any_that_has_left_its_site_Å": [1.919, 1.925, 1.933]}, "barrier_eV": [3.999, 4.042, 3.963]}}, "run_times": ["r²SCAN relaxation and search for lower states of the perfect supercell, in the DFT code (256 atoms): 160 s on 8 vCPUs (AMD EPYC).", "r²SCAN relaxation and search for lower states, in the DFT code (255 atoms): 347 s on 8 vCPUs (AMD EPYC).", "r²SCAN relaxations and searches for lower states under strain of the perfect supercell, in the DFT code, 7 runs (256 atoms): 246 to 801 s each on 8 vCPUs (AMD EPYC).", "r²SCAN relaxations and searches for lower states under strain, in the DFT code (255 atoms): 4,696 s on 8 vCPUs (Intel Xeon).", "r²SCAN saddle search and search for lower states, in the DFT code (255 atoms): 2,239 s on 8 vCPUs (AMD EPYC).", "r²SCAN saddle searches and searches for lower states under strain, in the DFT code (255 atoms): 2,607 s on 8 vCPUs (AMD EPYC).", "HSE06 relaxation and search for lower states of the perfect supercell, in the DFT code (256 atoms): 37 s on one H200.", "HSE06 relaxation and search for lower states, in the DFT code (255 atoms): 40 s on one H100.", "HSE06 saddle search and search for lower states, in the DFT code (255 atoms): 47 s on one H100.", "PBEsol relaxation and search for lower states of the perfect supercell, in the DFT code (256 atoms): 87 s on 8 vCPUs (AMD EPYC).", "PBEsol relaxation and search for lower states, in the DFT code (255 atoms): 412 s on 8 vCPUs (Intel Xeon).", "PBEsol saddle search and search for lower states, in the DFT code (255 atoms): 451 s on 8 vCPUs (Intel Xeon)."]}